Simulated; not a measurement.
{"title": "The residual resistivity of Rh (fcc) with Zr on sites of Rh, 5.8 for each 100 of all its sites", "composition, at.%": {"Rh": 94.2, "Zr": 5.8}, "the perfect crystal": "Rh (fcc), Fm-3m (225)", "series": ["The residual resistivity of Rh (fcc) with Zr on sites of Rh", "The residual resistivity of Rh (fcc) with defects, about 6 for each 100 of all the crystal's sites", "The residual resistivity of metals with Zr on sites of the host, about 6 for each 100 of all the crystal's sites"], "method": "The Kubo–Greenwood formula, summed by our own script on the levels and velocities of plane-wave PAW DFT in VASP 6.6.1, in r²SCAN, PBEsol and LDA, all on structures that PBEsol relaxed at 400 eV on 2×2×2 k-points. Each method has one self-consistent run on each cell, on 8 other inequivalent k-points, at 400 eV, with a Gaussian smearing of 0.1 eV and the PBE PAW datasets Zr_sv and Rh. The runs have no spin, and no moments were tried. A periodic cell conducts perfectly by itself, so each one's conductivity, as a mean over directions, was summed with an added scattering rate η of 0.1 to 0.5 eV (a Lorentzian's half width), and fitted to 1/(ρ + aη) + cη. The result is the cells' mean ρ, and the extrapolation is our own. The atoms are at rest, so it leaves out phonons, as well as grain boundaries, surfaces, spin–orbit coupling and localisation beyond the cell.", "structures found by": "Three supercells of different shapes each had 208 Rh sites. In each, 12 random Rh atoms were replaced by Zr. Each cell was shaken and relaxed on the learned potential PET-MAD, and PBEsol then relaxed its atoms and its cell. The disorder is frozen in, and wasn't annealed. We didn't calculate whether the crystal would hold so much, or would hold it in this form, so a real film may instead have other defects, clusters or a second phase.", "our tests": "We compared about 680 of our results with about 3 defects for each 100 sites, in PBEsol, with the dilute limit by another method and program, which they needn't match exactly. In hosts with ample carriers, about 530 defects with no spin gave a median of 0.99 times that limit, with four fifths between 0.78 and 1.22 times, and all between 0.3 and 2.5. Another 70 weak scatterers, whose limit is under 5 µΩ·cm, gave 0.8 to 2.3 times, and 34 that were run with spin 0.2 to 1.9. In semimetals and other hosts with few carriers, 46 gave 0.1 to 3.3 times. That leaves out the cases that we call unresolved and ten whose guests lay in another place, and no larger amount was compared. The functionals share these errors, so their spread is no bound on them.", "lab check": "This method narrowly passed its lab check on crystals. r²SCAN (or PBEsol, for three with moments) was off by a factor of 1.32 on average, where our limit for passing is 1.35, against the measured residual resistivities of 21 crystals with 2 to 26% of vacancies or solutes. It gave 0.6 to 1.3 times the measured value, but 3.5 times for one nitride whose perfect crystal is unstable. It put in the right order all ten pairs that differ only in amount, and whose measured values differ by over 20%. None had interstitials or exchanged atoms, and none was of NiAl, TiN, Ru, Mo, Rh or Ir.", "results": {"r²SCAN": {"the residual resistivity, in µΩ·cm": 17.4, "the same from each cell alone, µΩ·cm": [17.6, 18.1, 16.3], "the same from η of 0.2 to 0.6 eV, µΩ·cm": 18.0, "the same for the perfect crystal, which should give zero, µΩ·cm": 0.3, "states at the Fermi level, per eV and atom": 1.1, "the perfect crystal's states there": 1.1}, "PBEsol": {"the residual resistivity, in µΩ·cm": 17.0, "the same from each cell alone, µΩ·cm": [16.9, 17.3, 16.7], "the same from η of 0.2 to 0.6 eV, µΩ·cm": 17.7, "the same for the perfect crystal, which should give zero, µΩ·cm": 0.3, "states at the Fermi level, per eV and atom": 1.2, "the perfect crystal's states there": 1.2}, "LDA": {"the residual resistivity, in µΩ·cm": 16.9, "the same from each cell alone, µΩ·cm": [16.8, 17.3, 16.6], "the same from η of 0.2 to 0.6 eV, µΩ·cm": 17.6, "the same for the perfect crystal, which should give zero, µΩ·cm": 0.3, "states at the Fermi level, per eV and atom": 1.2, "the perfect crystal's states there": 1.2}}, "the methods' range, as % of their mean": 3, "the resistivity over the number of defects for each 100 of all the sites, µΩ·cm": {"r²SCAN": 3.0, "PBEsol": 2.9, "LDA": 2.9}, "each element's rough share of the states at the Fermi level within the atoms' spheres, in r²SCAN, %": {"Rh": 99, "Zr": 1}, "the relaxed cells, in PBEsol": {"density, g/cm³": 12.3, "the perfect crystal's density, g/cm³": 12.7, "swelling over the perfect crystal with as many sites, % by volume (unsure by 0.5 points or more)": 2.6, "the largest principal strain of any cell against the perfect crystal, at equal volumes, % (unsure by up to 2 points)": 0.1, "rms move of the atoms from their sites, Å": 0.05, "shortest and typical distance from an atom of the first element to the nearest of the second, Å": {"Zr–Zr": [2.95, 3.47], "Zr–Rh": [2.58, 2.66], "Rh–Rh": [2.59, 2.64]}}, "the first cell": {"vectors, Å": [[3.814, -9.514, 9.527], [3.801, -7.613, -11.428], [13.331, 5.71, 0.009]], "atoms, Å": [["Zr", 17.15, -11.41, -1.88], ["Zr", 9.52, -7.61, -5.72], ["Zr", 11.35, -11.34, -0.16], ["Zr", 15.26, -7.59, 0.01], ["Zr", 13.49, -11.34, 2.01], ["Zr", 7.53, -3.96, -7.54], ["Zr", 5.69, -9.53, -3.81], ["Zr", 15.23, 0.0, -3.77], ["Zr", 15.22, 0.0, -0.01], ["Zr", 7.63, -1.9, -1.9], ["Zr", 7.52, -3.8, 3.71], ["Zr", 9.6, -3.81, 5.81], ["Rh", 17.12, -3.82, -9.51], ["Rh", 17.13, -5.72, -7.63], ["Rh", 17.16, -7.57, -5.74], ["Rh", 15.28, -11.44, -3.82], ["Rh", 17.15, -9.48, -3.83], ["Rh", 19.06, -7.61, -3.83], ["Rh", 15.23, -13.37, -1.91], ["Rh", 19.07, -9.49, -1.9], ["Rh", 11.45, -5.71, -9.51], ["Rh", 13.33, -3.84, -9.5], ["Rh", 15.26, -1.93, -9.49], ["Rh", 9.47, -9.5, -7.7], ["Rh", 11.46, -7.66, -7.65], ["Rh", 13.35, -5.77, -7.59], ["Rh", 15.21, -3.85, -7.66], ["Rh", 9.51, -11.41, -5.68], ["Rh", 11.43, -9.53, -5.69], ["Rh", 13.32, -7.63, -5.71], ["Rh", 15.24, -5.72, -5.7], ["Rh", 17.12, -3.83, -5.74], ["Rh", 9.53, -13.36, -3.82], ["Rh", 11.4, -11.42, -3.77], ["Rh", 13.33, -9.46, -3.78], ["Rh", 15.21, -7.62, -3.79], ["Rh", 17.12, -5.74, -3.8], ["Rh", 9.49, -15.23, -1.91], ["Rh", 11.42, -13.37, -1.92], ["Rh", 13.37, -11.43, -1.94], ["Rh", 15.21, -9.49, -1.94], ["Rh", 17.17, -7.63, -1.91], ["Rh", 15.23, -11.39, -0.01], ["Rh", 17.2, -9.5, 0.06], ["Rh", 19.05, -7.62, 0.04], ["Rh", 5.65, -7.62, -9.56], ["Rh", 7.59, -5.73, -9.56], ["Rh", 9.51, -3.79, -9.54], ["Rh", 5.7, -9.5, -7.6], ["Rh", 7.56, -7.57, -7.65], ["Rh", 9.57, -5.7, -7.66], ["Rh", 11.45, -3.85, -7.62], ["Rh", 13.32, -1.91, -7.62], ["Rh", 15.24, 0.0, -7.58], ["Rh", 5.69, -11.47, -5.75], ["Rh", 7.61, -9.56, -5.76], ["Rh", 11.46, -5.69, -5.71], ["Rh", 13.37, -3.81, -5.71], ["Rh", 15.22, -1.93, -5.73], ["Rh", 7.58, -11.44, -3.83], ["Rh", 9.49, -9.53, -3.8], ["Rh", 11.42, -7.56, -3.82], ["Rh", 13.34, -5.7, -3.81], ["Rh", 15.26, -3.81, -3.84], ["Rh", 7.6, -13.32, -1.93], ["Rh", 9.43, -11.45, -1.9], ["Rh", 11.42, -9.45, -1.95], ["Rh", 13.32, -7.54, -1.89], ["Rh", 15.25, -5.67, -1.91], ["Rh", 17.12, -3.81, -1.86], ["Rh", 7.57, -15.25, 0.0], ["Rh", 9.46, -13.34, -0.02], ["Rh", 13.32, -9.48, -0.02], ["Rh", 17.18, -5.68, 0.02], ["Rh", 15.29, -9.47, 1.95], ["Rh", 17.21, -7.55, 1.97], ["Rh", 3.79, -7.65, -7.59], ["Rh", 5.66, -5.73, -7.68], ["Rh", 5.7, -7.62, -5.74], ["Rh", 7.56, -5.75, -5.67], ["Rh", 9.55, -3.85, -5.67], ["Rh", 11.51, -1.94, -5.67], ["Rh", 13.33, 0.02, -5.71], ["Rh", 7.61, -7.6, -3.73], ["Rh", 9.53, -5.68, -3.75], ["Rh", 11.44, -3.84, -3.77], ["Rh", 13.35, -1.94, -3.76], ["Rh", 5.72, -11.45, -1.88], ["Rh", 7.63, -9.51, -1.88], ["Rh", 9.52, -7.6, -1.91], ["Rh", 11.45, -5.73, -1.89], ["Rh", 13.32, -3.82, -1.88], ["Rh", 15.23, -1.98, -1.88], ["Rh", 7.62, -11.41, 0.01], ["Rh", 9.51, -9.46, 0.03], ["Rh", 11.44, -7.61, 0.02], ["Rh", 13.31, -5.69, 0.03], ["Rh", 15.21, -3.83, 0.07], ["Rh", 7.62, -13.32, 1.91], ["Rh", 9.5, -11.41, 1.93], ["Rh", 11.42, -9.5, 1.93], ["Rh", 13.31, -7.61, 1.95], ["Rh", 15.24, -5.68, 1.96], ["Rh", 17.15, -3.81, 1.92], ["Rh", 13.34, -9.46, 3.86], ["Rh", 15.25, -7.59, 3.82], ["Rh", 17.15, -5.7, 3.83], ["Rh", 3.82, -5.71, -5.73], ["Rh", 5.64, -3.77, -5.67], ["Rh", 7.61, -1.89, -5.68], ["Rh", 3.8, -7.62, -3.81], ["Rh", 5.7, -5.72, -3.81], ["Rh", 7.6, -3.82, -3.84], ["Rh", 9.55, -1.91, -3.84], ["Rh", 11.43, 0.0, -3.82], ["Rh", 13.31, 1.94, -3.8], ["Rh", 5.69, -7.59, -1.85], ["Rh", 7.6, -5.68, -1.89], ["Rh", 9.54, -3.81, -1.87], ["Rh", 11.42, -1.9, -1.91], ["Rh", 13.26, 0.0, -1.89], ["Rh", 5.76, -9.51, 0.0], ["Rh", 7.59, -7.6, -0.03], ["Rh", 9.52, -5.71, 0.0], ["Rh", 11.41, -3.82, -0.01], ["Rh", 13.3, -1.94, 0.01], ["Rh", 5.74, -11.38, 1.89], ["Rh", 7.6, -9.48, 1.91], ["Rh", 9.51, -7.6, 1.9], ["Rh", 11.42, -5.71, 1.92], ["Rh", 13.35, -3.81, 1.91], ["Rh", 15.23, -1.93, 1.93], ["Rh", 7.59, -11.39, 3.81], ["Rh", 9.52, -9.5, 3.82], ["Rh", 11.42, -7.59, 3.83], ["Rh", 13.34, -5.71, 3.83], ["Rh", 15.23, -3.8, 3.87], ["Rh", 13.38, -7.62, 5.73], ["Rh", 15.22, -5.67, 5.73], ["Rh", 17.16, -3.8, 5.7], ["Rh", 5.75, -13.29, 3.83], ["Rh", 3.79, -3.77, -3.77], ["Rh", 5.68, -1.86, -3.8], ["Rh", 7.61, 0.05, -3.8], ["Rh", 3.83, -5.73, -1.89], ["Rh", 5.68, -3.82, -1.9], ["Rh", 9.56, 0.03, -1.9], ["Rh", 11.46, 1.94, -1.9], ["Rh", 13.32, 3.82, -1.9], ["Rh", 3.83, -7.65, 0.02], ["Rh", 5.71, -5.69, 0.04], ["Rh", 7.62, -3.82, 0.04], ["Rh", 9.57, -1.9, 0.02], ["Rh", 11.43, 0.0, 0.04], ["Rh", 13.33, 1.9, 0.01], ["Rh", 5.71, -7.62, 1.92], ["Rh", 7.62, -5.77, 1.91], ["Rh", 9.55, -3.81, 1.91], ["Rh", 11.45, -1.91, 1.94], ["Rh", 13.31, -0.01, 1.93], ["Rh", 5.71, -9.51, 3.81], ["Rh", 7.62, -7.6, 3.82], ["Rh", 9.53, -5.72, 3.81], ["Rh", 11.45, -3.81, 3.79], ["Rh", 13.32, -1.9, 3.82], ["Rh", 15.25, -0.03, 3.77], ["Rh", 5.72, -11.39, 5.69], ["Rh", 7.61, -9.49, 5.72], ["Rh", 9.53, -7.6, 5.72], ["Rh", 11.46, -5.75, 5.72], ["Rh", 13.32, -3.8, 5.73], ["Rh", 15.23, -1.9, 5.71], ["Rh", 11.44, -7.62, 7.63], ["Rh", 13.35, -5.74, 7.61], ["Rh", 15.26, -3.79, 7.6], ["Rh", 1.9, -3.73, -1.9], ["Rh", 3.82, -1.89, -1.9], ["Rh", 5.68, 0.04, -1.9], ["Rh", 3.78, -3.78, -0.03], ["Rh", 5.71, -1.88, 0.01], ["Rh", 7.63, 0.05, -0.01], ["Rh", 9.54, 1.92, -0.01], ["Rh", 11.43, 3.81, 0.0], ["Rh", 3.82, -5.72, 1.91], ["Rh", 5.66, -3.83, 1.85], ["Rh", 7.63, -1.87, 1.85], ["Rh", 9.56, 0.02, 1.86], ["Rh", 11.43, 1.9, 1.9], ["Rh", 3.78, -7.64, 3.8], ["Rh", 5.69, -5.75, 3.84], ["Rh", 9.54, -1.89, 3.8], ["Rh", 11.43, 0.02, 3.84], ["Rh", 5.69, -7.64, 5.71], ["Rh", 7.6, -5.73, 5.73], ["Rh", 11.46, -1.87, 5.72], ["Rh", 5.7, -9.53, 7.62], ["Rh", 7.58, -7.64, 7.61], ["Rh", 9.52, -5.77, 7.65], ["Rh", 1.89, -1.89, 0.02], ["Rh", 3.79, -0.03, -0.02], ["Rh", 5.68, 1.85, 0.02], ["Rh", 1.91, -3.78, 1.93], ["Rh", 3.77, -1.89, 1.92], ["Rh", 5.71, 0.01, 1.9], ["Rh", 3.82, -3.82, 3.8], ["Rh", 3.81, -5.72, 5.7], ["Rh", 3.81, -7.61, 7.61], ["Rh", 17.13, -3.8, 9.53]]}, "run_times": ["relaxations with the learned potential PET-MAD, and not DFT, 4 runs (208 atoms): 28 to 39 s each on 4 vCPUs (AMD EPYC, Intel Xeon).", "PBEsol relaxation, in VASP, 4 runs (208 atoms): 1,520 to 4,338 s each on 32 vCPUs (AMD EPYC, Intel Xeon).", "r²SCAN single point with optical matrix elements, in VASP, 6 runs (208 atoms): 2,583 to 7,636 s each on 32 vCPUs (AMD EPYC, Intel Xeon).", "PBEsol single point with optical matrix elements, in VASP, 6 runs (208 atoms): 1,540 to 24,340 s each on 32 vCPUs (AMD EPYC, Intel Xeon).", "LDA single point with optical matrix elements, in VASP, 6 runs (208 atoms): 1,987 to 7,688 s each on 32 vCPUs (AMD EPYC, Intel Xeon)."]}